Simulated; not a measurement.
{"formula": "LaZn2InAl", "space_group": "I-4m2", "property": "Bader charges", "method": {"name": "r²SCAN, with Bader's analysis of the density", "program": "our DFT code", "known_error": "In our tests on over 100 crystals, our DFT code's and VASP's mean charges of an element differed by 0.01 e in the median, and by about 0.3 e at most, in perchlorates, where our DFT code's match a calculation with all the electrons."}, "notes": ["A Bader charge is not an oxidation state: in a salt it's usually smaller, and in an alloy it also counts how the atoms share the space.", "Our own script averages the atoms' charges, and gives any maximum of the density on a bond between two like atoms of a non-metal or metalloid to those atoms.", "Electrons between the atoms, as in an electride, count as an atom's unless the density has a maximum there."], "values": {"mean_charges_e": {"La": 1.44, "Zn": -0.7, "In": -0.39, "Al": 0.34}, "mean_basin_volumes_Å3": {"La": 23.8, "Zn": 20.1, "In": 24.2, "Al": 17.6}}, "structure": {"cell": {"a": 4.336, "c": 11.247}, "sites": [["La", "2a", 0, 0, 0], ["Zn", "4e", 0, 0, 0.3919], ["In", "2c", 0, 0.5, 0.25], ["Al", "2d", 0, 0.5, 0.75]], "relaxed_in": "r²SCAN", "starting_structure": "a calculated one from the Open Quantum Materials Database"}, "ground_state": {"method": "r²SCAN", "program": "our DFT code", "energy_above_hull_meV_per_atom": 16, "magnetic_order": "none"}, "run_times": {"this_property": ["Our DFT code, r²SCAN single point with Bader charges (5 atoms, 864 k-points): 20 s on 4 vCPUs (AMD EPYC)."]}}